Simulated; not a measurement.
{"formula": "Fe3Cr2V(PO4)6", "space_group": "P1", "property": "effective masses", "method": {"name": "r²SCAN+U without spin–orbit coupling or phonons, as the bare bands' conductivity masses, averaged over each edge's carriers at 300 K", "program": "The DFT code and BoltzTraP2 26.3.1"}, "notes": ["A carrier's mass is the harmonic mean over directions.", "The distance to the next band is the least at one k-point, among the states within 0.1 eV of the edge.", "A density-of-states mass is that of one band with both spins which would hold as many carriers.", "The moments are held in their order, which a real crystal may have lost at 300 K. Another order, even of nearly the same energy, can halve or double a heavy mass.", "Values are capped at 50 mₑ. A heavier mass is only rough, and the interpolation's noise can make it far too light.", "These masses can depend strongly on the U, and with the same U two codes differed by a quarter in one of our tests. Real carriers in such a crystal may hop as small polarons, which are left out.", "Coordinates of k are in the reciprocal axes of the conventional cell.", "The remaining notes are on the crystal's structure and ground state.", "In our tests on oxides, the gap in r²SCAN with a U missed measured ones by 0.5 eV on average, and was about as often too wide as too narrow.", "r²SCAN+U can choose the wrong magnetic order, or give one to a crystal that really has none.", "With a U, an order of the d orbitals can distort a crystal far more than it really does."], "caution": "Some of these results are doubtful; see the notes after them.", "values": {"electron_mass_mₑ": 7.2, "electron_masses_by_direction_mₑ": {"at 10° from [011]": 4.1, "at 7° from [01−1]": 9.7, "at 10° from the normal to the bc plane": 14}, "electron_density_of_states_mass_mₑ": 8.5, "effective_density_of_conduction_states_at_300_K_per_cm3": 6.3e+20, "conduction_bottom_at": "zone-boundary point k = (0, 0.5, 0.5)", "distance_to_the_next_conduction_band_of_its_spin_eV": 0.0, "distance_to_the_conduction_bottom_of_the_other_spin_eV": 0.01, "hole_mass_mₑ": "over 50", "hole_masses_by_direction_mₑ": {"at 20° from the normal to the ab plane": "over 50", "at 4° from [1−10]": "over 50", "at 4° from [111]": "over 50"}, "hole_density_of_states_mass_mₑ": 16, "effective_density_of_valence_states_at_300_K_per_cm3": 1.6e+21, "valence_top_at": "zone-boundary point k = (0.5, 0.5, 0)", "distance_to_the_next_valence_band_of_its_spin_eV": 0.21, "distance_to_the_valence_top_of_the_other_spin_eV": 1.63}, "structure": {"cell": {"a": 8.287, "b": 8.296, "c": 8.31, "alpha": 61.94, "beta": 62.08, "gamma": 62.04}, "sites": [["Fe", "1a", 0, 0, 0], ["Fe", "1a", 0.2074, 0.2087, 0.2071], ["Fe", "1a", 0.5009, 0.5008, 0.4999], ["Cr", "1a", 0.3533, 0.3544, 0.3531], ["Cr", "1a", 0.8538, 0.8542, 0.8552], ["V", "1a", 0.7093, 0.7133, 0.7129], ["P", "1a", 0.1046, 0.402, 0.8027], ["P", "1a", 0.3046, 0.9029, 0.6038], ["P", "1a", 0.4023, 0.805, 0.1058], ["P", "1a", 0.604, 0.3058, 0.9025], ["P", "1a", 0.8036, 0.105, 0.4015], ["P", "1a", 0.9026, 0.6041, 0.3048], ["O", "1a", 0.0279, 0.2484, 0.846], ["O", "1a", 0.1003, 0.917, 0.7577], ["O", "1a", 0.108, 0.4501, 0.2891], ["O", "1a", 0.1789, 0.3578, 0.9585], ["O", "1a", 0.2481, 0.85, 0.0288], ["O", "1a", 0.2578, 0.4169, 0.5991], ["O", "1a", 0.2919, 0.1072, 0.45], ["O", "1a", 0.3467, 0.748, 0.5296], ["O", "1a", 0.3592, 0.9596, 0.1808], ["O", "1a", 0.4159, 0.6004, 0.2584], ["O", "1a", 0.4502, 0.2913, 0.1068], ["O", "1a", 0.4598, 0.8575, 0.6802], ["O", "1a", 0.5288, 0.3484, 0.7479], ["O", "1a", 0.5995, 0.2582, 0.4164], ["O", "1a", 0.6072, 0.7916, 0.9527], ["O", "1a", 0.6771, 0.4624, 0.8593], ["O", "1a", 0.7485, 0.5289, 0.3447], ["O", "1a", 0.7579, 0.101, 0.9165], ["O", "1a", 0.7892, 0.9502, 0.6066], ["O", "1a", 0.8476, 0.0298, 0.2471], ["O", "1a", 0.8577, 0.6776, 0.4598], ["O", "1a", 0.9174, 0.7582, 0.0994], ["O", "1a", 0.9501, 0.6069, 0.7901], ["O", "1a", 0.9595, 0.1779, 0.3603]], "relaxed_in": "r²SCAN+U (U = 2.5 eV on Fe, 1 eV on Cr and 1 eV on V)", "starting_structure": "a calculated one from the Materials Project"}, "ground_state": {"method": "r²SCAN+U", "program": "dft", "energy_above_hull_meV_per_atom": 46, "magnetic_order": "ferrimagnetic"}, "notes_on_the_results": {"notes": ["Holes, whose edge lies at the zone-boundary point k = (0.5, 0.5, 0): 100 mₑ at 20° from the normal to the ab plane, 180 at 4° from [1−10] and 930 at 4° from [111], with a harmonic mean of 180. Their density-of-states mass, that of one band with both spins which would hold as many carriers as all their valleys do, is 15.8 mₑ. At the edge's own wavevector, the next band of its spin lies 0.25 eV lower. Among the states within 0.1 eV of the edge, that vertical distance falls to about 0.21 eV. The other spin's edge lies about 1.63 eV lower.", "HSE06 puts the conduction bottom at zone-boundary point k = (0.5, 0, 0.5), so the electrons' masses may differ from these.", "HSE06 puts the valence top at zone-boundary point k = (0.5, 0, 0.5), so the holes' masses may differ from these.", "The gap of these bands, 1.10 eV, is well under HSE06's, 2.45, but HSE06 can overstate the gaps of such compounds, so either may be the nearer.", "The remaining notes are on the crystal's structure and ground state.", "The crystal's structure is within 0.1 Å of space group R3.", "The crystal's relaxation began in space group R3 with 36 atoms in the primitive cell, and didn't keep that symmetry."], "on_the_method": {"known_error": "We have no test on magnets or on bands as narrow as its electrons' and holes', whose masses depend strongly on the functional and the U, and whose real carriers often hop as small polarons."}}, "run_times": {"this_property": ["r²SCAN+U single point with band energies, 6 runs (36 atoms, 5×5×5 k-mesh, spin-polarised): from 77 s (bands at 1 k-point) to 14 min (bands at 320 k-points) on 16 vCPUs, summing to 32 min.", "BoltzTraP2, band interpolation and Boltzmann transport (36 atoms, 15 bands, 394 irreducible k-points): 7 s on 4 vCPUs (Intel Xeon).", "Together these used 8.6 vCPU-hours."]}}